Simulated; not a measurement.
{"material": "Si/Si₀.₅₆₂₅Ge₀.₄₃₇₅ on Si(110)", "family": "junctions of silicon, germanium and tin", "design": {"substrate": "Si", "face": "110", "first": "Si", "second": "Si0.5625Ge0.4375"}, "junction": "Si/Si₀.₅₆₂₅Ge₀.₄₃₇₅ on Si(110)", "substrate": "Si", "face": "110", "method": "VASP. Each layer is strained to the substrate's lattice and relaxed in r²SCAN+rVV10. Its band edges are HSE06's, plus the shift that spin–orbit coupling gives the valence edge in r²SCAN. A superlattice of the two, relaxed in r²SCAN, lines them up. An alloy's conduction edge is the centre of its lowest unfolded valley. Its valence edge comes from the centre of its cell's three top levels, split again by the standard three-band formula, with its parents' calculated splitting under this strain and the cell's own strength of spin–orbit coupling.", "check_against_measurements": {"summary": "Against 19 measured junctions on (001), the barrier for holes missed by 0.10 eV on average, which passed narrowly. Most were measured by only one laboratory each, 17 have pure silicon as one side, and only three differ in tin, by up to 10%. The four barriers for electrons all join silicon to alloys with at most 35% germanium, so those in germanium-rich or tin alloys are unchecked, as are junctions of germanium with its tin alloys, the (110) face and the gaps.", "properties": {"barrier for holes": {"bar": "met", "least_change_taken_as_resolved": "0.2 eV"}, "barrier for electrons": {"bar": "missed, with only four measured junctions against the six needed, though those were 0.05 eV off on average", "least_change_taken_as_resolved": "0.2 eV"}}}, "limits": "The atoms are at rest and the interfaces abrupt. Each layer is taken as coherent and uniform, whether or not it could be grown so. This method's gaps are mostly too small, by up to about 0.3 eV in cubic III–V compounds, 0.5 in cubic II–VI ones and 0.9 in ZnO, so it can close a narrow gap that is really open. Against the centre of the top levels in cells of 256 atoms, in r²SCAN without spin–orbit coupling, an alloy's valence edge was mostly within 0.04 eV, but up to 0.12 too low in alloys of very unlike anions, whose highest, partly localised level lay up to 0.18 above it. The small cell also mixes the valleys, so the conduction edge can lie 0.3 eV above the cell's lowest level, and is then uncertain by about 0.1.", "definition": "A barrier is the step in energy that a carrier meets in passing from the first layer into the second, as the mean of the superlattice's two interfaces. For electrons it is the second layer's conduction edge less the first's, and for holes the first layer's valence edge less the second's.", "barriers_eV": {"HSE06": {"electrons": 0.1, "holes": -0.448}, "HSE06 with spin–orbit coupling": {"electrons": 0.1, "holes": -0.471}}, "alignment_as_calculated": "of type II, with electrons in the first layer and holes in the second, whose edges lie 0.65 eV apart, though its smaller barrier is near enough to zero for the method's error to change the type", "first_layer": {"material": "Si", "cell": "four atoms", "unstrained_a_by_Vegards_law_A": 5.432, "mean_strain_in_plane_percent": 0.0, "strain_along_growth_axis_percent": -0.0, "mean_tensile_stress_in_plane_GPa": 0.0, "mean_bond_lengths_A": {"Si–Si": 2.352}, "band_gap_eV": {"HSE06": 1.138, "HSE06 with spin–orbit coupling": 1.123}, "HSE06_valleys_above_conduction_edge_eV": {"Δ": [-0.0, -0.0, 0.0], "X": [0.15, 0.15, 0.15], "L": [1.1, 1.1, 1.1, 1.1], "Γ": [2.18]}, "r2SCAN_splitting_of_top_two_valence_bands_eV": 0.0, "structure_before_relaxing": {"cell_A": [[3.841, 0.0, 0.0], [0.0, 5.432, 0.0], [0.0, 0.0, 3.841]], "symbols": ["Si", "Si", "Si", "Si"], "positions_A": [[0.0, 0.0, 0.96], [0.0, 1.358, 2.881], [1.92, 2.716, 2.881], [1.92, 4.074, 0.96]]}, "structure_after_relaxing": {"cell_A": [[3.841, 0.0, 0.0], [0.0, 5.432, 0.0], [0.0, 0.0, 3.841]], "symbols": ["Si", "Si", "Si", "Si"], "positions_A": [[0.0, 0.0, 0.96], [0.0, 1.358, 2.881], [1.92, 2.716, 2.881], [1.92, 4.074, 0.96]]}}, "second_layer": {"material": "Si0.5625Ge0.4375", "cell": "one special quasirandom structure of 32 atoms", "unstrained_a_by_Vegards_law_A": 5.527, "mean_strain_in_plane_percent": -1.72, "strain_along_growth_axis_percent": 0.63, "mean_tensile_stress_in_plane_GPa": -3.4, "mean_bond_lengths_A": {"Ge–Ge": 2.417, "Si–Ge": 2.374, "Si–Si": 2.339}, "band_gap_eV": {"HSE06": 0.79, "HSE06 with spin–orbit coupling": 0.752}, "HSE06_valleys_above_conduction_edge_eV": {"Δ": [0.18, 0.18, 0.0], "X": [0.3, 0.3, 0.03], "L": [0.94, 0.94, 0.64, 0.63], "Γ": [1.94]}, "splitting_of_top_two_valence_bands_from_its_parents_under_this_strain_eV": 0.087, "small_cells_own_highest_level_above_the_valence_edge_eV": -0.016, "structure_before_relaxing": {"cell_A": [[7.682, 0.0, 0.0], [0.0, 10.864, 0.0], [0.0, 0.0, 7.898]], "symbols": ["Si", "Si", "Ge", "Si", "Si", "Si", "Si", "Si", "Si", "Si", "Ge", "Si", "Si", "Ge", "Si", "Ge", "Ge", "Si", "Si", "Si", "Ge", "Ge", "Si", "Ge", "Ge", "Ge", "Si", "Ge", "Ge", "Ge", "Si", "Ge"], "positions_A": [[0.0, 0.0, 0.987], [0.0, 1.358, 2.962], [1.92, 2.716, 2.962], [1.92, 4.074, 0.987], [0.0, 0.0, 4.936], [0.0, 1.358, 6.911], [1.92, 2.716, 6.911], [1.92, 4.074, 4.936], [0.0, 5.432, 0.987], [0.0, 6.79, 2.962], [1.92, 8.148, 2.962], [1.92, 9.506, 0.987], [0.0, 5.432, 4.936], [0.0, 6.79, 6.911], [1.92, 8.148, 6.911], [1.92, 9.506, 4.936], [3.841, 0.0, 0.987], [3.841, 1.358, 2.962], [5.762, 2.716, 2.962], [5.762, 4.074, 0.987], [3.841, 0.0, 4.936], [3.841, 1.358, 6.911], [5.762, 2.716, 6.911], [5.762, 4.074, 4.936], [3.841, 5.432, 0.987], [3.841, 6.79, 2.962], [5.762, 8.148, 2.962], [5.762, 9.506, 0.987], [3.841, 5.432, 4.936], [3.841, 6.79, 6.911], [5.762, 8.148, 6.911], [5.762, 9.506, 4.936]]}, "structure_after_relaxing": {"cell_A": [[7.682, 0.0, 0.0], [0.0, 10.864, 0.0], [0.0, 0.0, 7.865]], "symbols": ["Si", "Si", "Ge", "Si", "Si", "Si", "Si", "Si", "Si", "Si", "Ge", "Si", "Si", "Ge", "Si", "Ge", "Ge", "Si", "Si", "Si", "Ge", "Ge", "Si", "Ge", "Ge", "Ge", "Si", "Ge", "Ge", "Ge", "Si", "Ge"], "positions_A": [[0.02, 0.034, 0.977], [-0.015, 1.329, 2.942], [1.907, 2.727, 2.95], [1.884, 4.061, 0.966], [-0.008, 0.059, 4.921], [0.002, 1.354, 6.888], [1.876, 2.75, 6.883], [1.884, 4.062, 4.934], [-0.007, 5.415, 1.004], [-0.017, 6.738, 2.944], [1.874, 8.16, 2.919], [1.885, 9.516, 0.964], [0.02, 5.441, 4.896], [0.003, 6.763, 6.89], [1.903, 8.182, 6.91], [1.884, 9.515, 4.935], [3.822, 0.008, 1.004], [3.858, 1.38, 2.941], [5.777, 2.697, 2.921], [5.798, 4.035, 0.986], [3.85, 0.035, 4.893], [3.839, 1.409, 6.889], [5.804, 2.726, 6.91], [5.799, 4.032, 4.912], [3.847, 5.388, 0.976], [3.856, 6.791, 2.943], [5.803, 8.128, 2.949], [5.801, 9.484, 0.987], [3.82, 5.415, 4.925], [3.838, 6.821, 6.891], [5.778, 8.156, 6.883], [5.801, 9.484, 4.913]]}}, "superlattice_before_relaxing": {"cell_A": [[7.682, 0.0, 0.0], [0.0, 10.864, 0.0], [0.0, 0.0, 31.095]], "symbols": ["Si", "Si", "Si", "Si", "Si", "Si", "Si", "Si", "Si", "Si", "Si", "Si", "Si", "Si", "Si", "Si", "Si", "Si", "Si", "Si", "Si", "Si", "Si", "Si", "Si", "Si", "Si", "Si", "Si", "Si", "Si", "Si", "Si", "Si", "Si", "Si", "Si", "Si", "Si", "Si", "Si", "Si", "Si", "Si", "Si", "Si", "Si", "Si", "Si", "Si", "Si", "Si", "Si", "Si", "Si", "Si", "Si", "Si", "Si", "Si", "Si", "Si", "Si", "Si", "Si", "Si", "Ge", "Si", "Si", "Si", "Si", "Si", "Si", "Si", "Ge", "Si", "Si", "Ge", "Si", "Ge", "Ge", "Si", "Si", "Si", "Ge", "Ge", "Si", "Ge", "Ge", "Ge", "Si", "Ge", "Ge", "Ge", "Si", "Ge", "Si", "Si", "Ge", "Si", "Si", "Si", "Si", "Si", "Si", "Si", "Ge", "Si", "Si", "Ge", "Si", "Ge", "Ge", "Si", "Si", "Si", "Ge", "Ge", "Si", "Ge", "Ge", "Ge", "Si", "Ge", "Ge", "Ge", "Si", "Ge"], "positions_A": [[0.0, 0.0, 0.96], [0.0, 1.358, 2.881], [1.92, 2.716, 2.881], [1.92, 4.074, 0.96], [0.0, 0.0, 4.801], [0.0, 1.358, 6.722], [1.92, 2.716, 6.722], [1.92, 4.074, 4.801], [0.0, 0.0, 8.642], [0.0, 1.358, 10.563], [1.92, 2.716, 10.563], [1.92, 4.074, 8.642], [0.0, 0.0, 12.483], [0.0, 1.358, 14.404], [1.92, 2.716, 14.404], [1.92, 4.074, 12.483], [0.0, 5.432, 0.96], [0.0, 6.79, 2.881], [1.92, 8.148, 2.881], [1.92, 9.506, 0.96], [0.0, 5.432, 4.801], [0.0, 6.79, 6.722], [1.92, 8.148, 6.722], [1.92, 9.506, 4.801], [0.0, 5.432, 8.642], [0.0, 6.79, 10.563], [1.92, 8.148, 10.563], [1.92, 9.506, 8.642], [0.0, 5.432, 12.483], [0.0, 6.79, 14.404], [1.92, 8.148, 14.404], [1.92, 9.506, 12.483], [3.841, 0.0, 0.96], [3.841, 1.358, 2.881], [5.762, 2.716, 2.881], [5.762, 4.074, 0.96], [3.841, 0.0, 4.801], [3.841, 1.358, 6.722], [5.762, 2.716, 6.722], [5.762, 4.074, 4.801], [3.841, 0.0, 8.642], [3.841, 1.358, 10.563], [5.762, 2.716, 10.563], [5.762, 4.074, 8.642], [3.841, 0.0, 12.483], [3.841, 1.358, 14.404], [5.762, 2.716, 14.404], [5.762, 4.074, 12.483], [3.841, 5.432, 0.96], [3.841, 6.79, 2.881], [5.762, 8.148, 2.881], [5.762, 9.506, 0.96], [3.841, 5.432, 4.801], [3.841, 6.79, 6.722], [5.762, 8.148, 6.722], [5.762, 9.506, 4.801], [3.841, 5.432, 8.642], [3.841, 6.79, 10.563], [5.762, 8.148, 10.563], [5.762, 9.506, 8.642], [3.841, 5.432, 12.483], [3.841, 6.79, 14.404], [5.762, 8.148, 14.404], [5.762, 9.506, 12.483], [0.02, 0.034, 16.341], [7.667, 1.329, 18.306], [1.907, 2.727, 18.314], [1.884, 4.061, 16.33], [7.674, 0.059, 20.285], [0.002, 1.354, 22.252], [1.876, 2.75, 22.247], [1.884, 4.062, 20.298], [7.675, 5.415, 16.368], [7.665, 6.738, 18.308], [1.874, 8.16, 18.283], [1.885, 9.516, 16.328], [0.02, 5.441, 20.26], [0.003, 6.763, 22.254], [1.903, 8.182, 22.274], [1.884, 9.515, 20.299], [3.822, 0.008, 16.368], [3.858, 1.38, 18.305], [5.777, 2.697, 18.285], [5.798, 4.035, 16.35], [3.85, 0.035, 20.257], [3.839, 1.409, 22.253], [5.804, 2.726, 22.274], [5.799, 4.032, 20.276], [3.847, 5.388, 16.34], [3.856, 6.791, 18.307], [5.803, 8.128, 18.313], [5.801, 9.484, 16.351], [3.82, 5.415, 20.289], [3.838, 6.821, 22.255], [5.778, 8.156, 22.247], [5.801, 9.484, 20.277], [0.02, 0.034, 24.206], [7.667, 1.329, 26.172], [1.907, 2.727, 26.179], [1.884, 4.061, 24.196], [7.674, 0.059, 28.15], [0.002, 1.354, 30.118], [1.876, 2.75, 30.112], [1.884, 4.062, 28.163], [7.675, 5.415, 24.234], [7.665, 6.738, 26.173], [1.874, 8.16, 26.149], [1.885, 9.516, 24.193], [0.02, 5.441, 28.125], [0.003, 6.763, 30.119], [1.903, 8.182, 30.139], [1.884, 9.515, 28.164], [3.822, 0.008, 24.233], [3.858, 1.38, 26.17], [5.777, 2.697, 26.15], [5.798, 4.035, 24.216], [3.85, 0.035, 28.122], [3.839, 1.409, 30.118], [5.804, 2.726, 30.139], [5.799, 4.032, 28.142], [3.847, 5.388, 24.205], [3.856, 6.791, 26.172], [5.803, 8.128, 26.179], [5.801, 9.484, 24.216], [3.82, 5.415, 28.155], [3.838, 6.821, 30.121], [5.778, 8.156, 30.112], [5.801, 9.484, 28.142]]}, "superlattice_after_relaxing": {"cell_A": [[7.682, 0.0, 0.0], [0.0, 10.864, 0.0], [0.0, 0.0, 31.095]], "symbols": ["Si", "Si", "Si", "Si", "Si", "Si", "Si", "Si", "Si", "Si", "Si", "Si", "Si", "Si", "Si", "Si", "Si", "Si", "Si", "Si", "Si", "Si", "Si", "Si", "Si", "Si", "Si", "Si", "Si", "Si", "Si", "Si", "Si", "Si", "Si", "Si", "Si", "Si", "Si", "Si", "Si", "Si", "Si", "Si", "Si", "Si", "Si", "Si", "Si", "Si", "Si", "Si", "Si", "Si", "Si", "Si", "Si", "Si", "Si", "Si", "Si", "Si", "Si", "Si", "Si", "Si", "Ge", "Si", "Si", "Si", "Si", "Si", "Si", "Si", "Ge", "Si", "Si", "Ge", "Si", "Ge", "Ge", "Si", "Si", "Si", "Ge", "Ge", "Si", "Ge", "Ge", "Ge", "Si", "Ge", "Ge", "Ge", "Si", "Ge", "Si", "Si", "Ge", "Si", "Si", "Si", "Si", "Si", "Si", "Si", "Ge", "Si", "Si", "Ge", "Si", "Ge", "Ge", "Si", "Si", "Si", "Ge", "Ge", "Si", "Ge", "Ge", "Ge", "Si", "Ge", "Ge", "Ge", "Si", "Ge"], "positions_A": [[0.003, 0.009, 0.955], [-0.0, 1.359, 2.881], [1.921, 2.709, 2.883], [1.914, 4.07, 0.966], [-0.0, -0.004, 4.8], [0.0, 1.356, 6.721], [1.92, 2.715, 6.721], [1.921, 4.073, 4.801], [-0.0, -0.0, 8.643], [-0.0, 1.357, 10.566], [1.921, 2.712, 10.562], [1.92, 4.072, 8.643], [0.002, -0.005, 12.485], [0.001, 1.354, 14.405], [1.912, 2.718, 14.4], [1.919, 4.073, 12.478], [0.002, 5.421, 0.99], [-0.0, 6.793, 2.892], [1.92, 8.145, 2.886], [1.914, 9.513, 0.973], [-0.0, 5.43, 4.807], [0.0, 6.787, 6.727], [1.92, 8.145, 6.725], [1.921, 9.504, 4.805], [-0.0, 5.43, 8.647], [-0.0, 6.792, 10.565], [1.921, 8.147, 10.561], [1.92, 9.506, 8.643], [0.003, 5.428, 12.481], [0.001, 6.776, 14.406], [1.912, 8.147, 14.403], [1.919, 9.503, 12.482], [3.838, -0.01, 0.985], [3.841, 1.354, 2.894], [5.761, 2.711, 2.886], [5.768, 4.075, 0.972], [3.841, -0.004, 4.811], [3.841, 1.358, 6.726], [5.762, 2.714, 6.724], [5.761, 4.073, 4.805], [3.841, -0.002, 8.643], [3.841, 1.355, 10.562], [5.761, 2.714, 10.567], [5.762, 4.071, 8.645], [3.839, -0.001, 12.482], [3.84, 1.379, 14.383], [5.77, 2.711, 14.4], [5.763, 4.077, 12.485], [3.839, 5.413, 0.993], [3.841, 6.788, 2.893], [5.761, 8.148, 2.88], [5.767, 9.517, 0.965], [3.841, 5.431, 4.81], [3.841, 6.789, 6.726], [5.762, 8.145, 6.722], [5.761, 9.503, 4.802], [3.841, 5.428, 8.64], [3.841, 6.789, 10.554], [5.761, 8.148, 10.559], [5.762, 9.505, 8.639], [3.838, 5.431, 12.469], [3.839, 6.802, 14.371], [5.769, 8.128, 14.376], [5.763, 9.507, 12.478], [0.018, 0.026, 16.346], [7.667, 1.329, 18.305], [1.905, 2.734, 18.31], [1.89, 4.064, 16.324], [7.673, 0.065, 20.286], [0.002, 1.356, 22.253], [1.875, 2.752, 22.247], [1.882, 4.061, 20.298], [7.673, 5.426, 16.338], [7.665, 6.733, 18.295], [1.872, 8.163, 18.277], [1.891, 9.51, 16.315], [0.021, 5.443, 20.253], [0.003, 6.765, 22.249], [1.903, 8.185, 22.271], [1.881, 9.517, 20.295], [3.824, 0.02, 16.343], [3.857, 1.384, 18.291], [5.779, 2.702, 18.278], [5.792, 4.033, 16.338], [3.85, 0.038, 20.247], [3.839, 1.41, 22.249], [5.805, 2.728, 22.271], [5.801, 4.033, 20.272], [3.849, 5.406, 16.304], [3.856, 6.792, 18.292], [5.805, 8.127, 18.312], [5.795, 9.474, 16.346], [3.818, 5.415, 20.279], [3.838, 6.822, 22.251], [5.779, 8.159, 22.247], [5.802, 9.486, 20.274], [0.021, 0.036, 24.205], [7.668, 1.33, 26.169], [1.906, 2.732, 26.181], [1.884, 4.062, 24.195], [7.672, 0.066, 28.149], [-0.0, 1.359, 30.117], [1.884, 2.748, 30.117], [1.885, 4.062, 28.169], [7.675, 5.417, 24.229], [7.665, 6.735, 26.171], [1.872, 8.162, 26.15], [1.885, 9.516, 24.193], [0.018, 5.444, 28.128], [0.002, 6.777, 30.117], [1.911, 8.184, 30.141], [1.884, 9.519, 28.167], [3.821, 0.01, 24.234], [3.858, 1.385, 26.172], [5.779, 2.7, 26.146], [5.798, 4.036, 24.212], [3.853, 0.038, 28.125], [3.839, 1.387, 30.143], [5.795, 2.731, 30.144], [5.799, 4.028, 28.14], [3.847, 5.391, 24.207], [3.856, 6.793, 26.181], [5.806, 8.128, 26.183], [5.802, 9.485, 24.219], [3.823, 5.417, 28.17], [3.84, 6.809, 30.155], [5.771, 8.177, 30.14], [5.801, 9.482, 28.149]]}, "run_times": ["r²SCAN+rVV10 relaxation of a strained layer in VASP, 2 runs (4 to 32 atoms): 40 to 1,035 s each on 16 vCPUs (Intel Xeon).", "r²SCAN and HSE06 levels of a strained layer in VASP, 2 runs (4 to 32 atoms): 31 to 1,593 s each on 16 vCPUs (AMD EPYC, Intel Xeon).", "r²SCAN levels of a strained layer, without and with spin–orbit coupling, in VASP, 2 runs (4 to 32 atoms): 21 to 510 s each on 16 vCPUs (Intel Xeon).", "r²SCAN relaxation of the superlattice in VASP (128 atoms): 692 s on 60 vCPUs (AMD EPYC)."]}